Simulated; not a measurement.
{"formula": "La2YSn", "space_group": "P4/mmm", "property": "electric field gradients and quadrupole couplings", "method": {"name": "r²SCAN", "program": "dft", "known_error": "In our tests on 74 crystals, 83 quadrupole couplings of various elements lay typically 10% from the measured ones, and within 25% four times in five, though small ones can be far off."}, "notes": ["The gradients are for atoms at rest. Vzz is the tensor's principal value of largest size. A coupling is the size of eQVzz/h, for the isotope's tabulated quadrupole moment Q (Stone, IAEA, INDC(NDS)-0833, 2021).", "Spin–orbit coupling is left out, which can move the gradients at and beside Sn. In our tests it moved some heavy elements' by next to nothing, and Bi's in Bi₂Se₃ by over half."], "caution": "Some of these results are doubtful; see the notes after them.", "values": {"sites": {"La": {"Vzz_1e21_V_per_m2": 10.7, "asymmetry": 0.83, "Vzz_axis": "at right angles to c", "isotope": "139La", "quadrupole_coupling_size_MHz": 53.2, "highest_NQR_line_MHz": 10.5}, "Y": {"Vzz_1e21_V_per_m2": -0.19, "asymmetry": 0.0}, "Sn": {"Vzz_1e21_V_per_m2": -1.62, "asymmetry": 0.0}}}, "structure": {"cell": {"a": 4.856, "c": 5.203}, "sites": [["La", "2e", 0, 0.5, 0.5], ["Y", "1a", 0, 0, 0], ["Sn", "1c", 0.5, 0.5, 0]], "relaxed_in": "r²SCAN", "starting_structure": "a calculated one from the Alexandria database"}, "ground_state": {"method": "r²SCAN", "program": "dft", "energy_above_hull_meV_per_atom": 68, "magnetic_order": "none"}, "notes_on_the_results": {"notes": ["At Y and Sn, a coarser mesh of k-points may change the gradient by up to a quarter, or by 0.04 × 10²¹ V/m² where it is small.", "Where the asymmetry is near 1, Vzz's sign and axis say little."]}, "run_times": {"this_property": ["r²SCAN single point with electric field gradients (4 atoms, 8,092 k-points): 16 s on 16 vCPUs (AMD EPYC).", "r²SCAN single point with electric field gradients (4 atoms, 3,168 k-points): 20 s on 4 vCPUs (AMD EPYC).", "Together these used 5.6 vCPU-minutes."]}}